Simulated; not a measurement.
{"formula": "Pt2Cu5", "space_group": "C2/m", "property": "vacancy", "of": {"defect": "Cu vacancy", "site": ["Cu", "4i", 0.4248, 0, 0.2959], "charge": 0}, "method": {"name": "r²SCAN supercell, relaxed in a fixed cell", "program": "dft", "known_error": "In 25 pure metals the vacancy's energy was 0.3 eV from the measured one on average and up to 1.1 eV off; no alloy or metallic compound was checked, and of magnetic compounds only two oxides, whose O vacancies were 0.3 and 0.9 eV too high."}, "notes": ["It is in a supercell of 56 atoms that repeats every 9.3 Å.", "In the compound the chemical potential of Cu is at most its element's, and wherever it is lower, the vacancy costs less by as much.", "An element's sites are numbered in the order in which the structure lists them.", "The values leave out spin–orbit coupling."], "structure": {"cell": {"a": 8.175, "b": 3.787, "c": 5.789, "beta": 98.26}, "sites": [["Pt", "4i", 0.2908, 0, 0.8468], ["Cu", "2a", 0, 0, 0], ["Cu", "4i", 0.1373, 0, 0.429], ["Cu", "4i", 0.4248, 0, 0.2959]], "relaxed_in": "r²SCAN", "starting_structure": "a calculated one from the Alexandria database"}, "values": {"formation_energy_with_its_atom_put_in_its_element_eV": 1.24, "the_same_with_no_atom_moved_eV": 1.28, "element_as": "fcc Cu (space group Fm-3m)", "change_of_net_moment_muB": 0.0}, "ground_state": {"method": "r²SCAN", "program": "dft", "energy_above_hull_meV_per_atom": 35, "magnetic_order": "none"}, "notes_on_the_results": {"notes": ["Of the sites that DFT relaxed, the cheapest is Cu3.", "Relaxing moves the nearest atoms: 8 Cu by 0.02 Å inwards on average; 4 Pt by 0.04 Å inwards on average.", "A learned potential (PET-OMat) gave DFT its first guesses, and found no other low minimum by pushing the atoms around this vacancy. Also relaxed: Cu2, at the same energy (its largest move is Pt's 0.08 Å); Cu1, 0.07 eV higher (its largest move is Cu's 0.05 Å)."]}, "run_times": {"this_property": ["The learned potential PET-OMat, relaxations of a supercell with a vacancy (55 atoms, 3 defect positions): 33 s on 16 vCPUs (Intel Xeon).", "r²SCAN relaxation in a fixed cell, 4 runs (3×3×3 k-mesh, 4 steps): from 29 s to 82 s (both of those: 55 atoms) on 16 vCPUs (AMD EPYC), summing to 3.5 min.", "r²SCAN single point, 13 runs: from 31 s (7 atoms, 1,728 k-points) to 8.4 min (55 atoms, 216 k-points) on 16 vCPUs, summing to 27 min.", "r²SCAN single point (7 atoms, 216 k-points): 19 s on 4 vCPUs (Intel Xeon).", "Together these used 8.2 vCPU-hours.", "Its runs, timed or not, include those on the perfect crystal, but not any shared ones behind its element's energy."]}}